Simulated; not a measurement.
{"formula": "La2ZnO4", "space_group": "C2/m", "property": "Bader charges", "method": {"name": "r²SCAN, with Bader's analysis of the density", "program": "our DFT code", "known_error": "In our tests on over 100 crystals, our DFT code's and VASP's mean charges of an element differed by 0.01 e in the median, and by about 0.3 e at most, in perchlorates, where our DFT code's match a calculation with all the electrons."}, "notes": ["Sites are numbered by element in the order of the structure's list, and are given only where an element's atoms differ by 0.05 e or more.", "A Bader charge is not an oxidation state: in a salt it's usually smaller, and in an alloy it also counts how the atoms share the space.", "Our own script averages the atoms' charges, and gives any maximum of the density on a bond between two like atoms of a non-metal or metalloid to those atoms.", "The remaining notes are on the crystal's structure and ground state.", "The gap in r²SCAN is typically 20 to 30% too narrow, by our tests."], "caution": "The crystal's structure or ground state is in some doubt; see the notes after the results.", "values": {"mean_charges_e": {"La": 2.12, "Zn": 1.18, "O": -1.36}, "charges_of_unlike_sites_e": {"La1": 2.09, "La2": 2.15, "O1": -1.36, "O2": -1.39, "O3": -1.34, "O4": -1.33}, "mean_basin_volumes_Å3": {"La": 18.8, "Zn": 14.4, "O": 15.7}}, "structure": {"cell": {"a": 13.957, "b": 3.816, "c": 10.078, "beta": 118.47}, "sites": [["La", "4i", 0.1161, 0, 0.4512], ["La", "4i", 0.3482, 0, 0.1868], ["Zn", "4i", 0.341, 0, 0.7846], ["O", "4i", 0.0756, 0, 0.6561], ["O", "4i", 0.2588, 0, 0.3637], ["O", "4i", 0.2907, 0, 0.9221], ["O", "4i", 0.4447, 0, 0.7211]], "relaxed_in": "r²SCAN", "starting_structure": "a guess, made by putting other elements into another crystal's structure, and relaxing or resizing it with learned potentials"}, "ground_state": {"method": "r²SCAN", "program": "our DFT code", "energy_above_hull_meV_per_atom": 47, "magnetic_order": "none"}, "notes_on_the_results": {"notes": ["The basins leave out 3% of the cell, where the density is under 0.001 electrons per bohr³.", "The remaining notes are on the crystal's structure and ground state.", "Another structure of this formula, one from the Materials Project in space group Pnma, lies 10 meV per atom below the crystal."]}, "run_times": {"this_property": ["Our DFT code, r²SCAN single point with Bader charges (14 atoms, 200 k-points): 12 s on 16 vCPUs (AMD EPYC)."]}}